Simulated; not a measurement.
{"formula": "Ag2ZnNiF6", "space_group": "P-1", "property": "magnetic ground state among collinear orders", "method": {"name": "r²SCAN+U (U = 2.4 eV on Ni)", "program": "dft", "known_error": "On oxides and halides with a U in our tests, it told rightly whether a magnet has a net moment or is an antiferromagnet in 158 of 184, missed measured ordered moments by 0.3 μB on average, and gave an order to 10 of 11 that really have none. Its competing phases and elements may have used one too. Put on one zero, their energies agreed within 0.13 meV per atom in nine of ten, but about one magnetic run in fifty ended in another state."}, "notes": ["The moments are spins alone, and a site's is that within a sphere whose radius is about 0.4 of its atom's shortest bond.", "The crystal's structure is within 0.1 Å of space group C2/m.", "In our tests on five chlorides and bromides, the gap in r²SCAN with a U was up to 1.5 eV too narrow. We have tested no fluoride, whose gap may be several eV too narrow."], "caution": "Some of these results are doubtful; see the notes after them.", "values": {"magnetic_order": "antiferromagnetic", "kind_of_order_is_decided_in_this_method": true, "net_moment_μB_per_formula_unit": 0.0, "site_moments_μB": {"Ni": [1.75, -1.75]}, "list_of_orders": [{"order": "the ground state's order (spins opposed in 3/5 of the Ni–Ni pairs at 5.57 Å and all at 5.63 Å)", "energy_meV_per_magnetic_atom": -2.1}, {"order": "spins opposed in 4/5 of the Ni–Ni pairs at 5.57 Å and none at 5.63 Å", "energy_meV_per_magnetic_atom": -1.7}, {"order": "spins opposed in 3/5 of the Ni–Ni pairs at 5.57 Å and none at 5.63 Å", "energy_meV_per_magnetic_atom": -1.6}, {"order": "spins opposed in 2/5 of the Ni–Ni pairs at 5.57 Å and all at 5.63 Å", "energy_meV_per_magnetic_atom": -1.3}, {"order": "parallel spins", "energy_meV_per_magnetic_atom": 0}]}, "structure": {"cell": {"a": 5.557, "b": 5.554, "c": 5.568, "alpha": 119.73, "beta": 119.22, "gamma": 90.76}, "sites": [["Ag", "2i", 0.2562, 0.7493, 0.5053], ["Zn", "1a", 0, 0, 0], ["Ni", "1e", 0.5, 0.5, 0], ["F", "2i", 0.163, 0.2585, 0.9193], ["F", "2i", 0.295, 0.2947, 0.5023], ["F", "2i", 0.3016, 0.7993, 0.0005]], "relaxed_in": "r²SCAN+U (U = 2.4 eV on Ni)", "starting_structure": "a calculated one from the Alexandria database"}, "ground_state": {"method": "r²SCAN+U", "program": "dft", "energy_above_hull_meV_per_atom": 2}, "notes_on_the_results": {"notes": ["By their coarse meshes of k-points, the list's energies can be several meV off.", "Spins are opposed in 3/5 of the Ni–Ni pairs at 5.57 Å and in all at 5.63 Å. The spins form alternating (001) layers, 4.0 Å apart.", "This is the lowest state found from nine collinear starts. The list's distances and energies, per Ni, are from rougher runs with fewer k-points, on the structure relaxed from parallel spins. With the full k-points, and relaxed only where that promised a gain, this state lies 2.1 meV per Ni below parallel spins. Relaxing this order promised next to no gain, so its structure is the one to which the parallel start relaxed. The list leaves out the state without moments, which lies at +2938."]}}